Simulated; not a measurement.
{"film": "amorphous InGaZnO₄ of low density (5.24 g/cm³)", "defect": "one added H", "method": "Plane-wave PAW DFT in VASP 6.6.1, with the potentials In_d, Ga_d_GW, Zn, O and H, at 450 eV, in a periodic amorphous cell of about 72 metal atoms, made self-consistent at the one k-point (¼, ¼, ¼). Each run begins with a rough one in PBEsol, which in a charged cell gives a BRMIX warning, as it starts from neutral atoms. Every run is a single point at a structure that r²SCAN relaxed in our DFT code, in a cell that a learned potential had quenched. A defect's structure is a minimum from a search about one site. It needn't be the lowest there, nor its charge the stable one. The cell has one defect for about 100 O, and a uniform background cancels any charge. Its O are matched to the perfect film's by the least movement, which also names any vacant site, and a distance from the defect is from the nearest of that site and its H. r²SCAN and LAK are meta-GGAs, and HSE06 is a screened hybrid. A shift is a core electron's binding energy, as XPS sees it, less its element's mean in the perfect cell. An initial-state shift has no hole, and is that of the depth of r²SCAN's 1s level, for the metals too. A shift with the hole comes from the cost in total energy of taking an electron from one atom's O 1s, In 3d, Ga 2p or Zn 2p shell and out of the cell, while the valence electrons relax, without spin, and the atoms and the other core electrons are held. That cost less the 1s level's depth is set against its mean over eight O, or two atoms of that metal, drawn at random from the perfect cell, and the difference is added to the initial-state shift. A defect's cell is aligned with the perfect one on the levels of the half of the atoms that lie furthest from the defect. The atoms described are any hydroxyl's O, the nearest metal to any H on metal and, where electrons are trapped, the nearby metal or pair of metals whose spheres gain most s electrons in r²SCAN. Beside an H, those must also match the metals that hold the electrons in our DFT code. If that leaves no O or no metal, the most changed one is added, which is that within 4 Å whose 1s level the defect moves most, up or down. In, Ga and Zn count as bonded to O within 2.65, 2.35 and 2.5 Å, and to H within 2.45, 2.2 and 2.25, and H to O within 1.3.", "film's_making": "The film is modelled by 8 cubic, periodic and stoichiometric cells of 168 atoms, with no surface and no hydrogen of their own. A learned potential cooled each from a melt, at 10 K/ps from 1,900 to 700 K, in a swollen box that it then released, which left it less dense, with wider voids. r²SCAN relaxed the cells to zero pressure, though a cube keeps a shear stress of about 1 GPa, and aged them: it put a vacancy (neutral, and +2) or a proton at each O, or a hydride beside each metal atom, relaxed, undid that and relaxed again, and kept any form that was over 0.04 eV lower with no O–O or metal–metal bond. A wider search can still find lower ones. A sputtered or ALD film isn't made so, and its structure may differ.", "known_errors": "An initial-state shift can have the wrong sign beside a defect: in our first 450 or so defects, r²SCAN's hole added 0.4 to 1.0 eV at a hydroxyl, and took 0.3 to 1.0 eV from a metal with trapped electrons, 0.2 ± 0.1 from a hydride's metal and 0.1 ± 0.2 from an O beside a vacancy. Beside a charged defect that was alone, with no free carriers, the shifts would be roughly 0.2 eV higher for each positive charge and lower for each negative one, which can be 100% of them, and that isn't added. The few drawn atoms leave the zero of the shifts with a hole unsure by about 0.04 eV, or 8% of a shift of 0.5 eV. In five defects' cells, a cutoff of 600 eV or four k-points moved r²SCAN's shifts by at most 0.01 eV, or 2% of their mean size. Between gases, such shifts were within about 5% of those of PySCF with all electrons, though each metal had only two or three gases. No larger cell was tried, and no second code has repeated a film.", "lab_check": "Against hydroxyls' measured O 1s shifts in eight crystalline hydroxides and oxyhydroxides, r²SCAN's were 14% (0.16 eV) off on average, mostly too small, which passes our bar of 25%. LAK's and HSE06's were 12% off. In amorphous InGaZnO₄, ZnGa₂O₄ and ZnAl₂O₄, seven separations of O 1s from a metal's line, less the same in that metal's own oxide, were 92% (0.23 eV) off in r²SCAN, which misses that bar, though the sources themselves scatter by 0.1 to 0.3 eV. The shifts of metal–metal bonds in GaSe and InSe had the right sign and were 33% too small, but are too few for a test. No shift at a vacancy or a hydride was checked.", "series": "XPS shifts: added H atoms in amorphous InGaZnO₄ of low density (5.24 g/cm³)", "cell": {"name": "cell 2, site 101", "atoms_with_no_defect": "In24 Ga24 Zn24 O96", "side_Å": 13.11, "film's_density_g/cm³": 5.24}, "charge": "+1", "hydrogen_is": "a hydroxyl", "atoms_within_4_Å_of_the_defect_or_described_below,_by_their_numbers_in_this_cell,_xyz_in_Å": "H 168: 0.00 0.00 0.00; O 134: 0.92 0.23 -0.24; O 160: -1.63 -0.09 0.40; Ga 25: -2.02 -0.38 -1.38; Ga 39: 1.85 1.43 1.10; Zn 51: -1.51 1.64 1.35; In 13: 1.24 1.18 -2.04; O 108: -0.37 -2.57 0.91; O 101: -0.76 0.07 -2.72; O 105: 0.28 2.03 2.03; Ga 26: -1.98 -1.69 1.33; O 124: 2.31 -0.18 1.92; In 15: 1.34 -1.94 1.97; O 137: 2.32 2.35 -0.51; O 103: -1.89 2.81 -0.14; O 96: -2.15 -2.22 -1.61; O 89: -0.02 2.75 -2.57; O 114: 0.49 -2.71 -2.63; In 6: -0.55 -3.65 -1.04; O 126: -2.37 -0.85 2.93", "atoms": [{"line": "O 1s of atom 134", "is": "a hydroxyl's O", "neighbours_(and_how_many_O_each_metal_has)": "Ga at 2.02 Å (5 O), In at 2.06 Å (5 O); H at 0.981 Å", "from_the_defect_Å": 0.98, "in_the_perfect_film": "Ga at 1.96 Å (5 O), Zn at 2.00 Å (4 O), In at 2.03 Å (5 O)", "moved_from_there_Å": 0.43, "initial-state_shift_in_r²SCAN_eV": 0.29, "of_which_the_change_from_the_perfect_film_eV": 1.09, "shift_with_the_hole_eV": {"r²SCAN": 0.95, "LAK": 1.05, "HSE06": 0.97}}, {"line": "Zn 2p of atom 51", "is": "the most changed metal within 4 Å", "neighbours": "O at 1.94, 1.95, 1.98 and 2.17 Å; nearest metal In at 3.10 Å", "from_the_defect_Å": 2.6, "in_the_perfect_film": "O at 1.93, 1.93, 1.95 and 2.00 Å; nearest metal Ga at 2.84 Å", "moved_from_there_Å": 0.85, "initial-state_shift_in_r²SCAN_eV": 0.26, "of_which_the_change_from_the_perfect_film_eV": 0.65, "shift_with_the_hole_eV": {"r²SCAN": 0.43, "LAK": 0.42, "HSE06": 0.47}}], "other_atoms_within_4_Å": {"columns": "the atom (and its neighbours), its distance from the defect in Å, its initial-state shift in r²SCAN, and the change in that from the perfect film, in eV", "rows": ["O 160 (Ga2Zn) 1.68 0.51 0.60", "Ga 25 (4 O) 2.47 0.28 0.19", "Ga 39 (5 O) 2.58 -0.23 0.34", "In 13 (5 O) 2.66 0.21 0.24", "O 108 (In2Ga) 2.75 0.34 0.04", "O 101 (InGa2Zn) 2.82 0.84 0.13", "O 105 (Ga2Zn) 2.88 0.36 0.34", "Ga 26 (4 O) 2.92 0.28 0.30", "O 124 (InGaZn) 3.00 -0.50 0.01", "In 15 (4 O) 3.07 0.13 -0.04", "O 137 (InGa2) 3.34 0.28 0.31", "O 103 (In2Zn2) 3.39 -0.33 -0.03", "O 96 (InGaZn2) 3.48 0.41 0.10", "O 89 (InGaZn2) 3.76 -0.16 0.10", "O 114 (In2Zn) 3.81 -0.27 -0.01", "In 6 (6 O) 3.83 0.04 0.00", "O 126 (InGaZn) 3.86 0.29 0.29"]}, "initial-state_shifts_in_r²SCAN_of_the_cell's_95_O_other_than_a_hydroxyl's": {"mean_change_from_the_perfect_film_of_the_11_within_4_Å_eV": 0.17, "greatest_eV": {"here": 0.99, "at_the_same_sites_in_the_perfect_film": 0.97}, "number_over_+0.8_eV": {"here": 2, "at_the_same_sites_in_the_perfect_film": 1}}, "rough_addition_to_the_shifts_beside_the_defect_if_it_were_alone,_with_no_background_or_free_carriers,_as_a_point_charge_in_the_film's_calculated_static_permittivity_eV": 0.26, "mean_seconds_for_one_hole_on_16_vCPUs,_with_the_last_two_starting_from_r²SCAN's_orbitals": {"the start in PBEsol": 255, "r²SCAN": 474, "LAK": 852, "HSE06": 2214}, "run_times": ["r²SCAN ground state, with core levels and field gradients, in VASP, 2 runs (168 to 169 atoms): 586 to 1,088 s each on 16 vCPUs (AMD EPYC).", "single points with a core hole in r²SCAN, then LAK, then HSE06, in VASP, 2 runs (169 atoms): 2,945 to 4,651 s each on 16 vCPUs (AMD EPYC, Intel Xeon).", "LAK ground state, with core levels and field gradients, in VASP (169 atoms): 758 s on 16 vCPUs (Intel Xeon).", "HSE06 ground state, with core levels and field gradients, in VASP (169 atoms): 3,223 s on 16 vCPUs (Intel Xeon)."]}